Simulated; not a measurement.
{"formula": "RuRh4Pt4", "space_group": "I4/mmm", "property": "optical response and colour of a metal", "method": {"name": "r²SCAN", "program": "dft", "known_error": "In our tests on 21 metals, its reflectance near 633 nm missed the measured one by 4 percentage points in the median, but by 19 to 28 in copper, TiN and AuAl₂, and in an earlier test by 38 in VN."}, "notes": ["The spectrum is that of independent particles, without local fields or spin–orbit coupling. The free electrons' damping isn't calculated, but taken as 0.1 eV. The transitions between bands are smeared by 0.1 eV, and their lifetimes, which would smooth peaks and dips, are left out.", "A reflectance is a flat surface's at normal incidence, and the colour is that of its mirror reflection in daylight. They and ε are means over polarisations. The film is free-standing and has that mean ε, and the sunlight is AM1.5G. The sphere is far smaller than the wavelength, and a value for a range is a mean over photon energy.", "These are the figures of the magnetic order that is given, and can change much with that order. The plasma energy and colour can be far off if the moments are false.", "The lowest plasmon is taken as the first energy at which ε₁ rises through zero with an ε₂ under 2, or under 5 if that zero is sharp.", "The remaining notes are on the crystal's structure and ground state.", "The magnetic orders were compared without spin–orbit coupling, which is strong on Ru, and can change which is lowest.", "r²SCAN can give a metal moments that are too large, or that the real one lacks, and can choose the wrong order."], "caution": "The crystal's structure or ground state is in some doubt; see the notes after the results.", "structure": {"cell": {"a": 8.211, "c": 3.85}, "sites": [["Ru", "2a", 0, 0, 0], ["Rh", "8h", 0.3385, 0.3385, 0], ["Pt", "8i", 0.3273, 0, 0]], "relaxed_in": "r²SCAN", "starting_structure": "a calculated one from the Alexandria database"}, "values": {"unscreened_plasma_energy_of_free_electrons_eV": 6.24, "least_unscreened_plasma_energy_over_polarisations_eV": 6.18, "polarisation_of_plasmon_and_onset": "none, as they are those of the mean ε", "lowest_plasmon_eV": null, "interband_onset_eV": null, "reflectance_percent": {"450 nm": 75, "550 nm": 79, "633 nm": 79, "650 nm": 79}, "permittivity_at_633_nm": {"ε1": -30, "ε2": 31}, "interband_ε2": {"0.5 eV": 228, "0.75 eV": 133, "1 eV": 84, "1.25 eV": 56, "1.5 eV": 42, "2 eV": 30, "3 eV": 15, "5 eV": 4.4}, "plasmonic_quality_−ε1/ε2_at_633_nm": 0.97, "colour_CIELAB": {"L*": 91, "a*": -1, "b*": 3, "C*": 3}, "sunlight_absorbed_by_an_opaque_piece_percent": 18, "daylight_through_a_10_nm_film_percent": 11, "width_of_hyperbolic_range_eV": 0.0, "absorption_of_a_small_sphere_in_water_um2_per_um3": {"400 to 700 nm": 7.5, "700 to 1350 nm": 1.5}, "mean_interband_ε2_from_800_to_2500_nm": 97}, "ground_state": {"method": "r²SCAN", "program": "dft", "energy_above_hull_meV_per_atom": 8, "magnetic_order": "ferromagnetic", "kind_of_order_is_decided_in_this_method": false}, "notes_on_the_results": {"notes": ["The free electrons' plasma energy is 6.24 eV (6.2 across c and 6.3 along c). The mean ε₁ first rises through zero at 8.51 eV, but with an ε₂ of 2.7 that is too damped to count as a plasmon. With such a loss a zero counts only if its width is under a fifth of its energy, and this one's width is 8.11 eV. The mean ε has no plasmon up to 24 eV.", "The mean ε₂ of the transitions between bands is already over 1 at 0.3 eV, the lowest energy that is looked at, so no onset is given.", "The absorption of a small sphere of it in water has no strong, clear peak between 0.5 and 5 eV, but rises to 97 μm² per μm³ by 5 eV. The sphere's plasmon needs ε₁ near −3.5 and a small ε₂.", "The remaining notes are on the crystal's structure and ground state.", "The magnetic order is undecided, since the lowest states are too close to rank with confidence."]}, "run_times": {"this_property": ["r²SCAN single point with independent-particle optics (9 atoms, 1,536 k-points, 172 bands, k·p interpolation between the k-points, spin-polarised): 92 s on 16 vCPUs (AMD EPYC)."]}}